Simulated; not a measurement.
{"formula": "Li4PmDy3Se8", "space_group": "R-3m", "property": "band gap", "method": {"name": "HSE06, without phonons or spin–orbit coupling", "program": "our DFT code", "known_error": "In our tests on six semiconductors with 4f electrons in the core, HSE06's gap was narrower than the measured one, mostly an edge of absorption, by 0.35 eV on average and by up to 0.6."}, "notes": ["Whether the gap is direct is left open, since the calculated cell is nearly 4 copies of a smaller one, whose bands it folds together.", "Real 4f levels can lie within the gap, and absorb light below it.", "The remaining notes are on the crystal's structure and ground state.", "Pm and Dy are calculated as trivalent, with their 4f electrons held in the core, so those moments and levels are left out. Their PAW files are pslibrary's, regenerated with an added f projector that was set by agreement with VASP."], "structure": {"cell": {"a": 8.168, "c": 19.493}, "sites": [["Li", "3a", 0, 0, 0], ["Li", "9e", 0.5, 0, 0], ["Pm", "3b", 0, 0, 0.5], ["Dy", "9d", 0.5, 0, 0.5], ["Se", "6c", 0, 0, 0.2501], ["Se", "18h", 0.1636, 0.8364, 0.0822]], "relaxed_in": "r²SCAN", "starting_structure": "a calculated one from the Alexandria database"}, "values": {"band_gap_eV": 2.28, "gap_type": null, "least_direct_gap_eV": null}, "ground_state": {"method": "r²SCAN", "program": "our DFT code", "energy_above_hull_meV_per_atom": 2, "band_gap_eV": 1.89, "magnetic_order_without_4f_moments": "none"}, "run_times": {"this_property": ["Our DFT code, HSE06 single point with band energies (16 atoms, 3×3×3 k-mesh, bands at 2 k-points): 1.7 min on 16 vCPUs (Intel Xeon)."]}}